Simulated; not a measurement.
{"formula": "Ca2SiS4", "space_group": "Pnma", "property": "refractive index and optical absorption", "method": {"name": "r²SCAN by independent particles, moved to HSE06's gap, without excitons, local fields, phonons or spin–orbit coupling", "program": "dft", "known_error": "In our tests on 54 crystals with direct gaps over 1.2 eV, it missed the refractive index measured below the gap by 3% on average, while Abbe numbers were about a quarter too high, and absorption near the edge was often only half the measured."}, "notes": ["Coordinates of k are in the reciprocal axes of the conventional cell.", "The remaining notes are on the crystal's structure and ground state.", "The gap in r²SCAN is typically 20 to 30% too narrow, by our tests."], "caution": "The crystal's structure or ground state is in some doubt; see the notes after the results.", "structure": {"cell": {"a": 13.585, "b": 8.19, "c": 6.218}, "sites": [["Ca", "4a", 0, 0, 0], ["Ca", "4c", 0.227, 0.25, 0.4828], ["Si", "4c", 0.4067, 0.25, 0.9055], ["S", "4c", 0.0532, 0.25, 0.7223], ["S", "4c", 0.4074, 0.25, 0.2455], ["S", "8d", 0.167, 0.5438, 0.2688]], "relaxed_in": "r²SCAN", "starting_structure": "a calculated one from the Materials Project"}, "values": {"refractive_index_at_long_wavelengths": 2.05, "electronic_permittivity": 4.2, "refractive_index_at_589_nm": 2.11, "refractive_index_at_589_nm_by_polarisation": {"along a": 2.1, "along b": 2.1, "along c": 2.13}, "birefringence_at_long_wavelengths": 0.029, "birefringence_at_589_nm": 0.032, "abbe_number": 24, "onset_of_direct_absorption_at_1_per_μm_eV": 4.67, "onset_above_band_gap_eV": 0.42, "onset_of_direct_absorption_at_10_per_μm_eV": 5.09, "direct_absorption_at_589_nm_per_μm": 0, "efficiency_of_an_ideal_solar_cell_0.5_μm_thick_by_direct_absorption_percent": 0.0}, "ground_state": {"method": "r²SCAN", "program": "dft", "energy_above_hull_meV_per_atom": 0, "magnetic_order": "none"}, "notes_on_the_results": {"notes": ["Every transition is moved up by 0.71 eV, which makes the least direct gap 4.25 eV, as in HSE06. That is also its band gap.", "The transition across r²SCAN's least direct gap, at a point near k = (0, 0, 0.45), is weak: its Kane energy 2|p|²/m is 0.04 eV, as a mean over polarisations (0.00 along a, 0.11 along b and 0.00 along c). Several states lie at each end, and the Kane energy is summed over those at one end. The first transition at that point whose mean Kane energy is 1 eV or more lies 0.82 eV higher.", "Direct absorption that is under 1 per μm, but can still matter in a thick piece, begins at the least direct gap of 4.25 eV.", "Some polarisation reaches 1 per μm at 4.50 eV, and at 4.84 eV all of them do, a spread of 0.34 eV. By axis, it is first reached at 4.74 eV along a, 4.50 eV along b and 4.84 eV along c.", "Up to 11 eV, the mean ε₂, smoothed, has a peak of 8.3 at 7.6 eV.", "The onsets share the error of HSE06's gap. In our tests on crystals other than halides to which it gave 4 to 6 eV, HSE06 missed 14 measured band gaps by 0.4 eV on average, nearly always too narrow, and 28 edges of absorption by as much, either way.", "The remaining notes are on the crystal's structure and ground state.", "Learned potentials relaxed some other structures of this formula and put them higher, and DFT didn't calculate them, so one may still be lower."]}, "run_times": {"this_property": ["HSE06 single point with band energies (28 atoms, 8 k-points, bands at 1 k-point): 17 s on 16 vCPUs (AMD EPYC).", "r²SCAN single point with independent-particle optics, 2 runs (28 atoms, 24 k-points): 33 s (1 k-point for the optics, 103 empty bands) and 12 min (166 empty bands) on 4 vCPUs (AMD EPYC).", "Together these used 56 vCPU-minutes."]}}